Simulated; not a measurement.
{"formula": "Sr6FeIr2O12", "space_group": "C2/m", "property": "relaxed structure and formation energy", "method": {"name": "r²SCAN+U (U = 2.5 eV on Fe)", "program": "Our DFT code, and our DFT code for spin–orbit coupling, in r²SCAN's locally collinear form", "known_error": "On oxides and halides with a U in our tests, it missed measured formation enthalpies by 0.03 eV per atom and volumes by 1% on average. Its competing phases and elements may have used any of our builds. Put on one zero, their energies agreed within 0.13 meV per atom in nine of ten, but about one magnetic run in fifty ended in another state."}, "notes": ["A learned potential took the relaxation's first steps, and DFT finished it. No distortion of lower symmetry was looked for, except any that an order of spins or orbitals brings, so the crystal may be unstable against one.", "The hull is built from a list of measured and predicted phases of these elements, in the same method. Most of those were relaxed by a learned potential and then loosely by DFT, which in a few left the potential's cell as it was.", "The energies of the metals with a U, and of O₂, F₂ and Cl₂, each have a shift that is fitted to measured formation enthalpies.", "A label such as Sr1 counts that element's sites, in the structure's order.", "The formation energy is relative to fcc Sr (ferromagnetic in r²SCAN, unlike the real metal; the moments lower that metal by about 8 meV per Sr atom), Fe's fitted energy, fcc Ir and O₂'s fitted energy.", "Our list of phases has no other structure of this formula, so none was compared.", "The magnetic orders were compared without spin–orbit coupling, which is strong on Ir, and can change which is lowest.", "r²SCAN+U can choose the wrong magnetic order, or give one to a crystal that really has none."], "caution": "Some of these results are doubtful; see the notes after them.", "structure": {"cell": {"a": 16.605, "b": 5.529, "c": 6.891, "beta": 113.67}, "sites": [["Sr", "4i", 0.1141, 0, 0.7074], ["Sr", "4i", 0.2112, 0, 0.2919], ["Sr", "4i", 0.452, 0, 0.7115], ["Fe", "2a", 0, 0, 0], ["Ir", "4i", 0.3326, 0, 1], ["O", "4e", 0.25, 0.25, 0], ["O", "4i", 0.0538, 0, 0.3226], ["O", "4i", 0.2807, 0, 0.6768], ["O", "4i", 0.3884, 0, 0.3221], ["O", "8j", 0.0846, 0.2533, 0.0006]], "relaxed_in": "r²SCAN+U (U = 2.5 eV on Fe)", "before_relaxation": {"source": "a guess, made by putting other elements into another crystal's structure, and relaxing or resizing it with learned potentials", "space_group": "C2/m", "cell": {"a": 16.621, "b": 5.536, "c": 6.905, "beta": 113.64}, "sites": [["Sr", "4i", 0.1139, 0, 0.7075], ["Sr", "4i", 0.2116, 0, 0.2915], ["Sr", "4i", 0.4523, 0, 0.7117], ["Fe", "2a", 0, 0, 0], ["Ir", "4i", 0.3333, 0, 0.9996], ["O", "4e", 0.25, 0.25, 0], ["O", "4i", 0.0533, 0, 0.323], ["O", "4i", 0.2807, 0, 0.6755], ["O", "4i", 0.3893, 0, 0.3228], ["O", "8j", 0.0841, 0.2515, 0.0017]]}}, "values": {"formation_energy_eV_per_atom": -2.396, "energy_above_hull_meV_per_atom": 0, "band_gap_eV": 0.0, "states_at_fermi_level_per_eV_per_atom": 0.07, "unenhanced_sommerfeld_coefficient_mJ_per_K2_per_mol_of_atoms": 0.17, "density_g_per_cm3": 6.64, "volume_Å3_per_atom": 13.8, "magnetic_order": "ferromagnetic", "kind_of_order_is_decided_in_this_method": false, "net_moment_μB_per_formula_unit": 8.0, "formation_energy_with_spin_orbit_eV_per_atom": -2.407, "band_gap_with_spin_orbit_eV": 0.0, "states_at_fermi_level_with_spin_orbit_per_eV_per_atom": null, "dimensions_of_bonding": 3, "is_polar": false, "nearest_neighbours_Å": {"Ir–O": 1.94, "Fe–O": 1.98, "Sr–O": 2.43}, "neighbours": {"Sr1, Sr2 and Sr3": "9 O at 2.43 to 2.86 Å", "Fe": "6 O (4 at 1.98 and 2 at 2.04 Å) [FeO₆ octahedron]", "Ir": "6 O at 1.94 to 2.04 Å [IrO₆ octahedron]", "O1": "2 Ir at 1.95 Å (180° apart) and 4 Sr at 2.72 Å", "O2": "1 Fe at 2.04 Å and 5 Sr (1 at 2.43, 2 at 2.71 and 2 at 2.77 Å)", "O3": "1 Ir at 2.04 Å and 5 Sr (1 at 2.43 and 4 at 2.76 to 2.86 Å)", "O4": "1 Ir at 2.03 Å and 5 Sr at 2.46 to 2.86 Å", "O5": "1 Ir at 1.94 Å, 1 Fe at 1.98 Å (Ir–O–Fe 180°) and 4 Sr at 2.65 to 2.68 Å"}, "shortest_distances_of_other_pairs_Å": {"Sr–Fe": 3.27, "Sr–Ir": 3.32, "Sr–Sr": 3.64, "Ir–Ir": 3.89, "Fe–Ir": 3.92}, "lowest_mixture_of_other_formulas": [{"formula": "Sr4FeIrO8", "space_group": "Cmmm", "share_of_atoms": 0.667, "formation_energy_eV_per_atom": -2.437, "structure_is_by_analogy": true}, {"formula": "Sr7Ir4O15", "space_group": "P2_1", "share_of_atoms": 0.275, "formation_energy_eV_per_atom": -2.22, "structure_is_by_analogy": true}, {"formula": "Sr4IrO6", "space_group": "R-3c", "share_of_atoms": 0.058, "formation_energy_eV_per_atom": -2.582, "structure_is_from": "the Materials Project"}], "energy_above_that_mixture_meV_per_atom": -10}, "notes_on_the_results": {"notes": ["The values with spin–orbit coupling rest on a further run, with no atom moved and the spins started along c. All the others leave it out. In our tests on six compounds, our DFT code and VASP differed by 0.01 eV per atom on average in the coupling's effect on the formation energy. The states vary steeply with energy near the Fermi level, so their average can be far from the density at that level itself.", "The states at the Fermi level are averaged over about 0.1 eV. Its bands overlap so little that this average may be what gives it most of them, so they and the Sommerfeld coefficient are only rough.", "Another state ties with parallel spins, which are shown by convention.", "Through its 9 O, Sr1 shares faces with 5 Sr, 1 Fe and 3 Ir, edges with 4 Sr, and corners with 8 Sr and 1 Fe. Through its 9 O, Sr2 shares faces with 5 Sr, 1 Fe and 3 Ir, edges with 4 Sr, and corners with 8 Sr and 1 Ir. Through its 9 O, Sr3 shares faces with 5 Sr, 2 Fe and 2 Ir, edges with 4 Sr, and corners with 8 Sr and 1 Ir. Through its 6 O, Fe shares faces with 8 Sr, and corners with 2 Sr and 4 Ir. Through its 6 O, Ir shares faces with 8 Sr, and corners with 2 Sr, 2 Fe and 2 Ir (Ir–O–Ir 180°).", "The relaxed crystal is itself among the listed phases, one built by analogy with a form of Sr₆RuIr₂O₁₂.", "The magnetic order is undecided, since the lowest states are too close to rank with confidence.", "Occupations of the d shells' natural orbitals, out of 1 for each spin, with U = 2.5 eV on Fe: Fe, majority 1.00 × 3, 0.99, 0.98 and minority 0.27, 0.19, 0.15, 0.12 × 2.", "The electrons with a U may settle in several states, and this is the lowest that a search found in this cell.", "It has no gap, as the valence and conduction bands overlap, by at least 0.15 eV.", "With spin–orbit coupling it has no gap, as the valence and conduction bands, of both spins together, overlap by at least 0.15 eV. Without it there is none, as they overlap by at least 0.15 eV. The two overlaps come from different k-points, so a change in them needn't all be the coupling's.", "The crystal comes out as a metal with its U, which suits insulators: a U favours moments, and an order of charges or orbitals that would open a gap can be missed.", "That build's U acts on slightly different orbitals, and its runs started from the ground state's moments, but not from its filling of the orbitals. The spins' common axis was held where it started, and another may be lower in energy. Of the runs with and without the coupling, our DFT code warned, as it usually does for a metal with a U, that a state with another order of spins, orbitals or charges may be lower and have a gap.", "With spin–orbit coupling, Ir's spin density can point many ways within each atom, and r²SCAN has no unique form for that. The run with it takes the locally collinear form, which follows the spin's direction at each point. The gap and Ir's spin can depend strongly on that choice, and on the code. The projected form, which is our DFT code's default and takes only the spin along one axis, tends to give narrower gaps, and the multicollinear form wider ones. None is known to be the most accurate. We haven't tested this form's energies or densities of states against another code.", "No value is given for the states at the Fermi level with spin–orbit coupling, since the states vary too steeply with energy there for an average to describe them."]}, "run_times": {"relaxation_and_ground_state": ["The learned potential PET-OMat, first guess at the structure, which DFT may not use (21 atoms): 13 s on 4 vCPUs (AMD EPYC).", "Our DFT code, r²SCAN+U single point, 5 runs (21 atoms, spin-polarised): from 13 s (24 k-points, light settings) to 34 s (36 k-points) on 4 vCPUs (AMD EPYC), summing to 1.9 min.", "Our DFT code, r²SCAN+U single point, 19 runs: from 9 s (21 atoms, 100 k-points, light settings) to 1.9 min (84 atoms, 60 k-points, spin-polarised, light settings) on 16 vCPUs (AMD EPYC), summing to 9.1 min.", "Our DFT code, r²SCAN+U search for the lowest filling of the orbitals, 2 runs (21 atoms, 9 k-points, spin-polarised, light settings): 16 to 22 s each on 4 vCPUs (AMD EPYC).", "Our DFT code, r²SCAN+U relaxation (21 atoms, 144 k-points, spin-polarised, 5 steps): 31 s on 16 vCPUs (AMD EPYC).", "Our DFT code, r²SCAN+U single point, 3 runs (spin-polarised, light settings): from 33 s (21 atoms, 100 k-points) to 3.8 min (42 atoms, 50 k-points) on 16 vCPUs (AMD EPYC), summing to 5.2 min.", "Our DFT code, r²SCAN+U single point with band energies, 3 runs (21 atoms, 360 k-points, spin-polarised): from 37 s (bands at 30 k-points) to 62 s (bands at 216 k-points) on 16 vCPUs (AMD EPYC), summing to 2.3 min.", "Our DFT code, r²SCAN+U single point with band energies (21 atoms, 72 k-points, bands at 18 k-points, with the density of states on a finer mesh, spin-polarised): 2.7 min on 16 vCPUs (Intel Xeon).", "Our DFT code, r²SCAN+U+SOC single point with band energies (21 atoms, 72 k-points, bands at 18 k-points, with a search for the band edges over many further k-points, with the density of states on a finer mesh): 7.1 min on 16 vCPUs (Intel Xeon).", "Together these used 7.4 vCPU-hours."]}}